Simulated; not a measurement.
{"conductor": "Rh (fcc)", "boundary": "Σ7 (321)[-111] symmetric tilt boundary", "disorientation_deg": 38.2, "guest": "H", "series": ["The resistance that guests add to the Σ7 (321)[-111] symmetric tilt boundary of Rh (fcc)", "The resistance that H adds to conductors' grain boundaries"], "method": "Landauer transmission at zero bias between two semi-infinite perfect crystals, from plane-wave PAW DFT in our DFT code, in r²SCAN, PBEsol and LAK (the meta-GGA of Lebeda, Aschebrock and Kümmel), all on one structure. The junction's potential comes from a slab of 97 atoms, with about 15 Å or more of each crystal, k-points that span 38 Å or more, a Gaussian smearing of 0.1 eV and no search for lower electronic states. Each crystal's potential comes from a bulk run of its own. The plane waves fade out smoothly around 510 eV in r²SCAN, 480 eV in PBEsol and 570 eV in LAK. The conductance per area, G, is averaged over the electrons' energies at 300 K, with the atoms at rest, and is summed over 496 inequivalent k-points in r²SCAN, which the program refined. With G₁ and G₂ the perfect crystals' ballistic conductances, the specific resistance is 1/G − (1/G₁ + 1/G₂)/2, a formula that takes the arriving electrons' directions to be randomised. 1 fΩ m² is 10⁻¹⁵ Ω m². Those sizes and methods are of the cell with 3.7 guests per nm². The clean boundary has the same cutoffs, in its own repeat.", "structure_found_by": "The clean boundary is flat, ordered and at 0 K. 1,778 trials on interatomic potentials, ranked by the learned potential PET-MAD, proposed its forms. r²SCAN relaxed the best in a periodic bicrystal, whose boundaries are about 12 Å apart, and this is the lowest that ended soundly, or the simplest that ties with it. It was then set between two perfect crystals at r²SCAN's lattice, which were held at the offset of that bicrystal's grains, and r²SCAN relaxed the 19 Å between them again, in a slab with about 7 Å or more of each. At 1.23 guests per nm², a learned potential proposed the guest's sites, r²SCAN relaxed 8 of them, and the lowest sound one was taken. Each denser cell starts from that site in a smaller repeat, with no new search, so it needn't be the lowest form at its coverage, and whether it would form wasn't calculated. Every cell was relaxed as a bicrystal with guests at one of its two boundaries, whose grains could part and slide, and then between perfect crystals as the clean one was. The guests are an ordered array, and not a random one. The dilute guest had no moment over 0.1 μB, so no cell has spin.", "tests": "On 15 ordered grain boundaries in 11 conductors, 25 Å of each crystal in the slab changed the resistance by at most 0.5%. Relaxing a region about 10 Å thicker around each of those boundaries changed its resistance by at most 2%. As a second code, SIESTA with TBtrans repeated 200 of our smaller ordered boundaries in PBEsol, on the same structures and by the same formula. Of those, 95 had a guest, and 183 were drawn at random. It gave no result on 2 more. Our DFT code's whole resistance differed from SIESTA's by a median 1.3%, and by at most 20%. In seven null tests, in which the guest was the host's own atom in a shaken supercell, the resistance came within 1.5% of the clean boundary's, and our margin for a real change is twice that. Without the refined run, what the guests add in the main method moved by a median 0.2% of the clean boundary's resistance, and by at most 3%, in 51 cells of 19 cases. A null test at copper's coherent twin was then 3.6% off, so without that run the margin is 7% at a boundary that reflects under a tenth.", "lab_check": "We found no usable measurement of what a known amount of an impurity adds to a boundary's resistance. On elemental metals' clean boundaries this method missed its lab check, as in earlier studies, since real polycrystals resisted up to several times as much.", "the_dilute_site": {"about": "In r²SCAN, PBEsol and RPBE, on r²SCAN's structures, scaled to each method's lattice, at a fixed length and at 0 K. A negative energy favours the boundary over the guest's lowest site in the bulk. In 20 tests, twice the area moved such an energy by about 0.04 eV on average (3 to 6% of the mean size), and by 0.2 eV at most. The lab check above isn't of these energies.", "sort": "an added atom", "distance_from_the_boundary's_plane_A": 0.04, "segregation_energy_eV": {"r²SCAN": -0.27, "PBEsol": -0.26, "RPBE": -0.22}}, "by_coverage": [{"guests_per_nm2": 1.23, "guests'_spacing_along_their_rows_and_between_those_A": [8.5, 9.6], "doubts": ["Some of these results are doubtful; see the notes after them."], "results": {"r²SCAN": {"specific_resistance_fOhm_m2": 0.5, "conductance_per_fOhm_m2": 1.072, "perfect_crystal's_ballistic_conductance_per_fOhm_m2": 2.31, "percent_of_channels_reflected": 53.6, "program's_estimate_of_the_k_sum's_error_in_the_conductance_percent": 0.9}, "PBEsol": {"specific_resistance_fOhm_m2": 0.504, "conductance_per_fOhm_m2": 1.064, "perfect_crystal's_ballistic_conductance_per_fOhm_m2": 2.29, "percent_of_channels_reflected": 53.6, "program's_estimate_of_the_k_sum's_error_in_the_conductance_percent": 0.9}, "LAK": {"specific_resistance_fOhm_m2": 0.492, "conductance_per_fOhm_m2": 1.085, "perfect_crystal's_ballistic_conductance_per_fOhm_m2": 2.33, "percent_of_channels_reflected": 53.4, "program's_estimate_of_the_k_sum's_error_in_the_conductance_percent": 0.9}}, "clean_boundary's_specific_resistance_fOhm_m2": {"r²SCAN": 0.503, "PBEsol": 0.507, "LAK": 0.495}, "added_resistance_fOhm_m2": {"r²SCAN": -0.003, "PBEsol": -0.003, "LAK": -0.003}, "added_as_percent_of_the_clean": {"r²SCAN": -1, "PBEsol": -1, "LAK": -1}, "agreement": "The change is within our margin of 3% in every method.", "in_r²SCAN": {"guest's_neighbours_within_1.25_times_its_shortest_bonds_A": {"Rh": [1.79, 1.83, 1.99, 2.04]}, "widening_over_the_clean_boundary_A": 0.02, "grains'_slide_from_the_start_A": 0.02, "largest_change_in_a_distance_under_3.5_A_from_the_start_A": 0.04, "guest's_Bader_charge_e": -0.1}, "notes_on_the_results": {"doubts": ["In r²SCAN and PBEsol and LAK this cell or the clean one lacks the second, refined self-consistent run, so their difference is less sure."]}}, {"guests_per_nm2": 3.7, "guests'_spacing_along_their_rows_and_between_those_A": [4.7, 5.8], "doubts": ["Some of these results are doubtful; see the notes after them."], "results": {"r²SCAN": {"specific_resistance_fOhm_m2": 0.49, "conductance_per_fOhm_m2": 1.084, "perfect_crystal's_ballistic_conductance_per_fOhm_m2": 2.31, "percent_of_channels_reflected": 53.1, "program's_estimate_of_the_k_sum's_error_in_the_conductance_percent": 0.9}, "PBEsol": {"specific_resistance_fOhm_m2": 0.492, "conductance_per_fOhm_m2": 1.077, "perfect_crystal's_ballistic_conductance_per_fOhm_m2": 2.29, "percent_of_channels_reflected": 53.0, "program's_estimate_of_the_k_sum's_error_in_the_conductance_percent": 0.9}, "LAK": {"specific_resistance_fOhm_m2": 0.485, "conductance_per_fOhm_m2": 1.093, "perfect_crystal's_ballistic_conductance_per_fOhm_m2": 2.33, "percent_of_channels_reflected": 53.0, "program's_estimate_of_the_k_sum's_error_in_the_conductance_percent": 0.8}}, "clean_boundary's_specific_resistance_fOhm_m2": {"r²SCAN": 0.503, "PBEsol": 0.507, "LAK": 0.495}, "added_resistance_fOhm_m2": {"r²SCAN": -0.013, "PBEsol": -0.014, "LAK": -0.01}, "added_as_percent_of_the_clean": {"r²SCAN": -3, "PBEsol": -3, "LAK": -2}, "agreement": "The change is within our margin of 3% in every method.", "in_r²SCAN": {"guest's_neighbours_within_1.25_times_its_shortest_bonds_A": {"Rh": [1.79, 1.85, 2.0, 2.02]}, "widening_over_the_clean_boundary_A": 0.08, "grains'_slide_from_the_start_A": 0.06, "largest_change_in_a_distance_under_3.5_A_from_the_start_A": 0.09, "guest's_Bader_charge_e": -0.1}, "notes_on_the_results": {"doubts": ["In r²SCAN and PBEsol and LAK this cell or the clean one lacks the second, refined self-consistent run, so their difference is less sure."]}}], "the_boundary": {"about": "In r²SCAN, for the clean boundary in the periodic bicrystal. A bond joins atoms within 3.24 Å. An atom is disturbed if its neighbours lie, as a root mean square, over a tenth of the shortest bond from their places in either grain.", "lattice_constants_A": [3.801, 3.801, 3.801], "energy_J_m2": 1.349, "excess_volume_A3_per_A2": 0.25, "repeat's_area_A2": 27.0, "the_boundary's_plane_is": "a glide plane", "disturbed_atoms_per_nm2": 37.0, "net_bonds_missing_per_nm2": 22.2, "shortest_distances_A": {"bicrystal": {"Rh–Rh": 2.48}, "bulk": {"Rh–Rh": 2.69}}}, "structure_at_3.7_guests_per_nm2": {"guest's_place_among_the_atoms_between_counted_from_0": 18, "repeat_in_the_plane_A": [[4.3886, 4.1051, 0.0], [-2.1943, 4.1051, 0.0]], "lower_crystal": {"fills_the_heights_below_A": 3.172, "vectors_A": [[-2.1943, 4.1051, 0.0], [-4.3886, -4.1051, 0.0], [0.0, -2.639, 0.5079]], "atoms_A": [["Rh", 0.549, 0.732, 6.473]]}, "atoms_between_A": [["Rh", 0.548, 4.256, 3.421], ["Rh", 0.542, 1.612, 3.938], ["Rh", -1.648, 3.085, 4.442], ["Rh", 2.74, 4.548, 4.958], ["Rh", 0.544, 6.015, 5.456], ["Rh", 0.544, 3.378, 5.954], ["Rh", 0.553, 0.742, 6.483], ["Rh", 2.742, 6.313, 6.975], ["Rh", 2.742, 3.666, 7.478], ["Rh", 0.552, 5.128, 7.999], ["Rh", 0.552, 2.49, 8.509], ["Rh", -1.628, 3.963, 9.026], ["Rh", 2.753, 5.427, 9.491], ["Rh", 2.736, 2.773, 9.998], ["Rh", 0.577, 4.259, 10.564], ["Rh", 0.57, 1.675, 11.07], ["Rh", 2.67, 7.052, 11.558], ["Rh", 2.818, 4.549, 11.932], ["H", 1.111, 6.806, 12.525], ["Rh", -0.534, 4.556, 13.026], ["Rh", 1.482, 2.961, 13.355], ["Rh", 1.627, 5.772, 13.889], ["Rh", 3.819, 4.29, 14.422], ["Rh", -0.601, 2.791, 14.936], ["Rh", -0.597, 5.449, 15.457], ["Rh", 1.603, 3.981, 15.931], ["Rh", 1.589, 6.613, 16.45], ["Rh", 3.785, 5.15, 16.962], ["Rh", -0.603, 3.687, 17.471], ["Rh", 1.591, 2.226, 17.981], ["Rh", 1.594, 4.866, 18.474], ["Rh", 1.587, 7.502, 19.0], ["Rh", -0.605, 1.929, 19.497], ["Rh", -0.606, 4.566, 19.997], ["Rh", 1.589, 3.104, 20.515], ["Rh", 1.586, 5.737, 21.015], ["Rh", 3.786, 4.274, 21.534]], "upper_crystal": {"fills_the_heights_above_A": 21.783, "vectors_A": [[2.1943, -4.1051, 0.0], [4.3886, 4.1051, 0.0], [0.0, 2.639, 0.5079]], "atoms_A": [["Rh", 1.593, 7.495, 18.99]]}}, "run_times": ["r²SCAN relaxation between two leads, in our DFT code (64 atoms): 12 s on one H200.", "r²SCAN relaxation of a bicrystal and its third vector, in our DFT code, 2 runs (144 to 145 atoms): 102 to 317 s each on 32 vCPUs (AMD EPYC, Intel Xeon).", "r²SCAN relaxation between two leads, in our DFT code, 2 runs (65 to 193 atoms): 88 to 515 s each on 32 vCPUs (AMD EPYC, Intel Xeon).", "r²SCAN transmission in our DFT code (289 atoms): 433 s on one H100.", "PBEsol transmission in our DFT code (289 atoms): 412 s on one H100.", "LAK transmission in our DFT code (289 atoms): 483 s on one H100.", "r²SCAN transmission in our DFT code, 2 runs (96 to 97 atoms): 756 to 804 s each on 32 vCPUs (AMD EPYC, Intel Xeon).", "PBEsol transmission in our DFT code, 2 runs (96 to 97 atoms): 571 to 1,755 s each on 32 vCPUs (AMD EPYC, Intel Xeon).", "LAK transmission in our DFT code, 2 runs (96 to 97 atoms): 832 to 2,239 s each on 32 vCPUs (Intel Xeon).", "r²SCAN relaxation of a bicrystal and its third vector, in our DFT code, 2 runs (48 to 49 atoms): 46 to 147 s each on 16 vCPUs (Intel Xeon)."]}